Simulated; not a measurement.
{"formula": "ScMg16Al12", "space_group": "I-43m", "property": "optical response and colour of a metal", "method": {"name": "r²SCAN", "program": "dft", "known_error": "In our tests on 21 metals, its reflectance near 633 nm missed the measured one by 4 percentage points in the median, but by 19 to 28 in copper, TiN and AuAl₂, and in an earlier test by 38 in VN."}, "notes": ["The spectrum is that of independent particles, without local fields or spin–orbit coupling. The free electrons' damping isn't calculated, but taken as 0.1 eV. The transitions between bands are smeared by 0.1 eV, and their lifetimes, which would smooth peaks and dips, are left out.", "A reflectance is a flat surface's at normal incidence, and the colour is that of its mirror reflection in daylight. They and ε are means over polarisations. The film is free-standing and has that mean ε, and the sunlight is AM1.5G. The sphere is far smaller than the wavelength, and a value for a range is a mean over photon energy.", "The lowest plasmon is taken as the first energy at which ε₁ rises through zero with an ε₂ under 2, or under 5 if that zero is sharp. The strongest peak of energy loss can lie far higher. Over 8 eV ε₁ often grazes zero, so the plasmon can be many eV wide, and another zero could have counted. Its energy hasn't been tested against measurement."], "caution": "The crystal's structure or ground state is in some doubt; see the notes after the results.", "values": {"unscreened_plasma_energy_of_free_electrons_eV": 3.98, "lowest_plasmon_eV": 13.14, "interband_onset_eV": null, "reflectance_percent": {"450 nm": 82, "550 nm": 82, "633 nm": 82, "650 nm": 82}, "permittivity_at_633_nm": {"ε1": -35, "ε2": 29}, "interband_ε2": {"0.5 eV": 130, "0.75 eV": 80, "1 eV": 68, "1.25 eV": 72, "1.5 eV": 62, "2 eV": 27, "3 eV": 8.4, "5 eV": 1.7}, "plasmonic_quality_−ε1/ε2_at_633_nm": 1.2, "colour_CIELAB": {"L*": 92, "a*": 0, "b*": 0, "C*": 0}, "sunlight_absorbed_by_an_opaque_piece_percent": 20, "daylight_through_a_10_nm_film_percent": 12, "absorption_of_a_small_sphere_in_water_um2_per_um3": {"400 to 700 nm": 6.2, "700 to 1350 nm": 2.0}, "mean_interband_ε2_from_800_to_2500_nm": 78}, "structure": {"cell": {"a": 10.43}, "sites": [["Sc", "2a", 0, 0, 0], ["Mg", "8c", 0.1755, 0.1755, 0.1755], ["Mg", "24g", 0.1425, 0.1425, 0.4609], ["Al", "24g", 0.0899, 0.0899, 0.7244]], "relaxed_in": "r²SCAN", "starting_structure": "a calculated one from the Materials Project"}, "ground_state": {"method": "r²SCAN", "program": "dft", "energy_above_hull_meV_per_atom": 18, "magnetic_order": "none"}, "notes_on_the_results": {"notes": ["With the transitions between bands, the lowest plasmon lies at 13.14 eV, where the mean ε₁ rises through zero and ε₂, with the free electrons' part, is 0.06.", "The mean ε₂ of the transitions between bands is already over 1 at 0.3 eV, the lowest energy that is looked at, so no onset is given. A clear window, in which it stays under 1 just above the plasmon, is looked for only where the plasmon lies under 5 eV.", "The absorption of a small sphere of it in water has no strong, clear peak between 0.5 and 5 eV, but rises to 91 μm² per μm³ by 5 eV. The sphere's plasmon needs ε₁ near −3.5 and a small ε₂.", "The remaining notes are on the crystal's structure and ground state.", "Learned potentials relaxed some other structures of this formula and put them higher, and DFT didn't calculate them, so one may still be lower."]}, "run_times": {"this_property": ["r²SCAN single point with independent-particle optics (29 atoms, 5×5×5 k-mesh, 275 bands, k·p interpolation between the k-points): 6.2 min on 4 vCPUs (Intel Xeon)."]}}